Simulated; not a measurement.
{"step": "Rh(EtCp)(cod)* → Rh(cyclo[CH2CH2CHCHCH2CHCHCH])(EtCp)* + H*", "abbreviations": {"EtCp": "ethylcyclopentadienyl, C7H9", "cod": "1,5-cyclooctadiene, C8H12"}, "face": "Rh(100)", "about": "Part of a network of reactions for the thermal atomic layer deposition of Rh on itself. The slab was cut from the crystal at rev-vdW-DF2's lattice (a = 3.811 Å), and is 7.6 Å thick, with its lowest 60% of atoms held. In rev-vdW-DF2 its surface energy is 14% above that of the lowest face that was tried, (111). In rev-vdW-DF2's tests of this slab with Cl, CO and an adatom, a finer k-mesh than the energies' moved an energy of adsorption by up to 0.01 eV (0.6%), a wider cell (where the site was the same) by 0.007 eV (0.4%), and more held layers by 0.02 eV (1.1%), where the percentages are of those energies' mean size.", "method": "Plane-wave PAW DFT in our DFT code. rev-vdW-DF2 made the structures and vibrations, from starts that learned potentials proposed, and r²SCAN+rVV10, optB88-vdW and RPBE are single points on those structures. optB88-vdW is close kin to rev-vdW-DF2, so their agreement shows little, and RPBE has no dispersion, so it binds large fragments too weakly. A star marks what is adsorbed. Each fragment is alone in its cell on a clean face, where a film that grows is crowded and rough. Energies are electronic, with no zero-point energy unless they say so. The slab is Rh125, with its lowest 75 atoms held, in a cell of 1.82 nm² by 30 Å, with a dipole correction. Its k-mesh is 2×2 shifted for structures and 3×3 shifted for energies, which are extrapolated from a Gaussian smearing of 0.2 eV. Each energy had a search for lower electronic states. rev-vdW-DF2's also tested for a magnet, and the other methods have spin only where it found one. Wavenumbers are with the slab held still, so by the reduced mass the stretch of a bond to one of its atoms is too low, by up to about half where that atom is much the lighter. Reactants and products are each at their lowest found, and apart, from runs that aren't among those timed here. For a metal complex that any cycle doses, a whole silane, H2, O2, O3 and N2O, that is only among the forms in which it lands from the gas. Free molecules and solids were relaxed in rev-vdW-DF2 too, in cells and meshes of their own, and each method has one cutoff for them and the slab. Atoms count as bonded within 1.22 times the sum of their covalent radii plus 0.1 Å, and hollows of different stacking aren't told apart.", "search": "The learned potential PET-MAD began 18 scans and 40 guesses with the bonds half made, and refined the lowest, which it also tried at 24 other places. Another learned potential climbed from 32 copies of the lowest tops. DFT tried 2 of the lowest paths, and a lower one may exist. Moves between sites and conformers are taken to be faster than the step. One calculator jumped between all these structures, which is the likely cause of any warning on its trajectory's energy.", "known_errors": ["Against 15 barriers of small molecules on Ru, Rh, Ir and NiAl, derived from measurements (three are those of functionals that match molecular beams, one of them RPBE), the mean absolute error was 0.41 eV (46% of the mean size) in rev-vdW-DF2, 0.50 (55%) in r²SCAN+rVV10, 0.35 (39%) in optB88-vdW and 0.16 (18%) in RPBE. On average rev-vdW-DF2 put the 7 from the gas 0.56 eV (77%) too low, the 5 splittings on the surface 0.29 eV (31%) too low and the 3 recombinations 0.28 eV (22%) too high. In rev-vdW-DF2, 29 differences between them of over 0.2 eV (0.87 on average) were 58% off, and 86% had the right sign. So rev-vdW-DF2 missed our pass mark (0.2 eV and 25%, with differences under 50% off and 85% right in sign). RPBE met it. Trends between faces are barely tested. No measured case had a halogen, a precursor or a large ligand, or was on Mo or a silicide.", "In all 26 whole reactions that were checked against tabulated enthalpies (of metal halides, carbonyls and RuO₄), all four methods put the way from the gaseous precursor to the film too far uphill, by a mean 1.6 to 1.9 eV a molecule (47% to 57% of the mean size). Their spread doesn't show this error, and how it's shared among the steps is unknown.", "A random 162 steps were searched again on PET-MAD alone, about three times as hard and from another seed. In rev-vdW-DF2 its top was over 0.1 eV lower (about 14% of a typical barrier) in 24, and that much higher in 11. Only 10 of the lower ones were converged saddles that lead to the products, and those were at most 0.5 eV lower.", "As a test of the program alone, VASP made r²SCAN+rVV10 single points on the same structures for 1099 steps of smaller fragments without spin. Its barriers differed from our DFT code's by a mean 0.004 eV (0.6% of their mean size), and by at most 0.03."], "outcome": "The top is a saddle that was converged on DFT's forces, with a negative curvature along its mode. DFT relaxations from its two sides gave the structures before and after it. Those could stop at 0.05 eV/Å, so either may be a shelf and no true minimum. It's the highest point of a path of several stages, not all of which DFT followed.", "reaction_energy_eV": {"rev-vdW-DF2": -1.99, "r²SCAN+rVV10": -2.34, "optB88-vdW": -1.76, "RPBE": -0.74, "range": "1.60 eV, 94% of their mean size (0.58 eV without RPBE)", "signs": "agree"}, "in_rev-vdW-DF2": {"apart": {"Rh(EtCp)(cod)*": "C to 1 Rh (×4)", "Rh(cyclo[CH2CH2CHCHCH2CHCHCH])(EtCp)*": "Rh to 4 Rh; C to 1 Rh (×6); H to 1 Rh (×2); C to 2 Rh", "H*": "H to 2 Rh"}, "along_the_path": {"before": {"eV_against_the_top_on_the_structures_mesh": -0.6, "parting_C35–H36_Å": 1.11, "bonded": "Rh to 4 Rh; C to 1 Rh (×4); C to 2 Rh"}, "top": {"eV_against_the_top_on_the_structures_mesh": 0.0, "parting_C35–H36_Å": 1.46, "bonded": "Rh to 4 Rh; C to 1 Rh (×6); C to 2 Rh; H to 1 Rh"}, "after": {"eV_against_the_top_on_the_structures_mesh": -0.79, "parting_C35–H36_Å": 3.56, "bonded": "Rh to 4 Rh; C to 1 Rh (×6); C to 2 Rh; H to 2 Rh"}}, "at_the_top": {"bonds_to_the_slab_Å": {"Rh1–Rh(s)": [2.59, 2.63, 2.7, 2.76], "C9–Rh(s)": [2.12], "C10–Rh(s)": [2.31, 2.42], "C12–Rh(s)": [2.21], "C14–Rh(s)": [2.22], "C16–Rh(s)": [2.15], "C18–Rh(s)": [2.19], "C35–Rh(s)": [2.36], "H36–Rh(s)": [1.69]}, "own_bonds_Å": {"C2–C6": 1.52, "C6–C9": 1.52, "C9–C10": 1.46, "Rh1–C12": 2.3, "C10–C12": 1.5, "Rh1–H13": 1.9, "C12–H13": 1.15, "C12–C14": 1.48, "C9–C16": 1.48, "C14–C16": 1.44, "Rh1–C20": 2.11, "C18–C20": 1.48, "C20–C22": 1.55, "C22–C25": 1.55, "Rh1–C28": 2.14, "C25–C28": 1.51, "Rh1–C30": 2.22, "C28–C30": 1.41, "C30–C32": 1.52, "C18–C35": 1.49, "C32–C35": 1.54}, "bader_charge_e": -0.25, "bader_charges_e": {"Rh1": 0.26, "C2": 0.02, "C6": 0.05, "C9": -0.06, "C10": -0.15, "C12": -0.17, "C14": -0.1, "C16": -0.09, "C18": -0.09, "C20": -0.07, "C22": 0.04, "C25": 0.05, "C28": -0.08, "C30": -0.1, "C32": 0.05, "C35": -0.09}, "work_function_eV": {"clean": 5.37, "with_it": 4.17}, "d_band_centre_of_the_bonded_atoms_when_clean_eV": -1.69, "largest_move_of_a_slab_atom_Å": 0.17, "wavenumbers_cm-1": "773i 55 66 80 85 91 110 118 131 136 147 157 192 220 223 240 267 280 304 333 343 344 354 404 411 426 456 489 539 547 558 608 616 675 698 739 746 753 770 774 787 812 821 831 848 862 869 889 905 910 943 949 961 969 993 1003 1008 1022 1031 1041 1079 1084 1116 1120 1150 1158 1160 1177 1194 1201 1216 1230 1241 1262 1275 1300 1303 1307 1316 1327 1338 1338 1346 1395 1407 1418 1425 1431 1444 1454 1681 2456 2768 2799 2814 2882 2899 2926 2939 2946 2952 2954 2964 2965 2971 2981 3015 3016 3049 3053 3095", "structure_Å": "Rh1 0.00 0.00 1.90; C2 -3.00 4.95 3.21; H3 -3.55 4.85 2.25; H4 -3.07 3.98 3.73; H5 -3.53 5.70 3.81; C6 -1.55 5.36 2.98; H7 -1.52 6.37 2.52; H8 -1.04 5.46 3.95; C9 -0.71 4.43 2.13; C10 -0.96 2.99 1.97; H11 -1.84 2.54 2.43; C12 0.35 2.27 2.01; H13 0.42 1.56 2.91; C14 1.40 3.31 2.08; H15 2.40 3.12 2.47; C16 0.76 4.60 2.12; H17 1.22 5.49 2.56; C18 1.97 -1.90 2.12; H19 3.05 -2.15 2.00; C20 1.72 -0.68 2.91; H21 2.51 0.06 2.68; C22 1.47 -0.76 4.43; H23 2.16 -0.06 4.92; H24 1.77 -1.76 4.79; C25 0.02 -0.43 4.86; H26 -0.28 -1.06 5.71; H27 -0.03 0.61 5.22; C28 -0.96 -0.58 3.72; H29 -1.89 0.00 3.80; C30 -0.98 -1.73 2.89; H31 -1.93 -1.94 2.38; C32 -0.13 -2.96 3.17; H33 -0.76 -3.85 3.04; H34 0.19 -2.95 4.22; C35 1.14 -3.13 2.30; H36 0.23 -3.54 1.24; H37 1.71 -4.02 2.61; Rh(s) -1.33 -1.18 0.02; Rh(s) -1.36 1.55 0.07; Rh(s) 1.49 -1.21 0.10; Rh(s) 1.34 1.57 0.16; Rh(s) -1.31 4.30 0.09; Rh(s) 1.44 4.32 0.10; Rh(s) 1.42 -3.85 0.08"}}, "notes": ["Rh(EtCp)(cod)* is taken as it lands from the gas, with no full bond from its Rh to the slab. A form with one may be much lower, and may be the one in which it lands on another face.", "Whatever has over nine atoms other than H is in a wider cell than the rest. Each energy is taken against its own cell's clean slab.", "In RPBE the reactant lies above the free molecule at this structure, so that method's rates here mean little.", "In rev-vdW-DF2, r²SCAN+rVV10, optB88-vdW the top lies below the reactants or the products, so the barrier is at least the rise to the higher of those."], "doubts": ["Some of these results are doubtful; see the notes after them."], "notes_on_the_results": {"doubts": ["Rh(cyclo[CH2CH2CHCHCH2CHCHCH])(EtCp)* is 0.14 eV higher in rev-vdW-DF2 in the lowest pose found with no bond past the usual limit."]}, "run_times": ["a search for a fragment's poses with the learned potential PET-MAD (162 atoms): 2,110 s on 16 vCPUs (AMD EPYC).", "a search for a step's saddles with the learned potential PET-MAD (162 atoms): 3,064 s on 16 vCPUs (Intel Xeon).", "rev-vdW-DF2 search for a saddle and its ends in our DFT code, with the learned potential PET-MAD choosing the steps, 2 runs (162 atoms): 3,153 to 6,873 s each on 16 vCPUs (AMD EPYC, Intel Xeon).", "rev-vdW-DF2 relaxation of a slab in our DFT code (125 atoms): 209 s on 16 vCPUs (Intel Xeon).", "a run of our DFT code that needed more memory, 2 runs (125 to 162 atoms): 207 to 249 s each on 16 vCPUs (AMD EPYC).", "rev-vdW-DF2 single point on a slab in our DFT code, with a search for lower electronic states, 2 runs (125 to 162 atoms): 562 to 1,079 s each on 32 vCPUs (AMD EPYC, Intel Xeon).", "r²SCAN+rVV10 single point on a slab in our DFT code, with a search for lower electronic states, 2 runs (125 to 162 atoms): 852 to 1,079 s each on 16 vCPUs (Intel Xeon).", "optB88-vdW single point on a slab in our DFT code, with a search for lower electronic states, 2 runs (125 to 162 atoms): 173 to 337 s each on 16 vCPUs (AMD EPYC, Intel Xeon).", "RPBE single point on a slab in our DFT code, with a search for lower electronic states, 2 runs (125 to 162 atoms): 144 to 319 s each on 16 vCPUs (AMD EPYC, Intel Xeon).", "rev-vdW-DF2 single point on a slab in our DFT code, with a search for lower electronic states (125 atoms): 90 s on 16 vCPUs (AMD EPYC).", "searches for saddles and their ends with a learned potential, and not DFT (162 atoms): 26 s on one shared H100.", "rev-vdW-DF2 force constants of an adsorbate by finite differences in our DFT code, 7 runs (162 atoms): 1,493 to 4,458 s each on 16 vCPUs (AMD EPYC, Intel Xeon)."]}